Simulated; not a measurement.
{"formula": "YPt3Ga3", "space_group": "R-3", "property": "orbital make-up of the electronic states", "method": {"name": "r²SCAN, with Löwdin's projections of the states", "program": "our DFT code", "known_error": "In our tests on 61 crystals, our DFT code and VASP agreed within 0.05 eV on a centre and 1 point on a share nine times in ten, but another choice of orbitals often changes a share by 10 to 60% of itself, and typically moves a centre by 0.1 eV, or by 0.3 for an early metal's d and 0.7 for a metal's p."}, "notes": ["Our DFT code projects the states on free atoms' orbitals, made orthogonal by Löwdin's method, and our own script averages over energy, so counts and shares are approximate.", "A shell's centre is the mean energy of the middle 80% of its filled states, over all its element's atoms, and its marks are the means around their 10% and 90% points. Its count includes its share of the bonds, so a formally empty shell has one too.", "Energies are from the Fermi level, and states are counted down to −12 eV, or −17 for Y 4d, Ga 4s and Ga 4p. A shell may have gaps between its marks, so its centre is a mean and needn't be a level. Weight in a distant band can pull a mark far out, and the centre too.", "Densities of states are of both spins, and are converged to about 5%, except beside narrow peaks and in dips. Those at the Fermi level are averaged over about 0.1 eV, so beside a steep edge they take in its tail.", "The rest of the states lies in shells that aren't named, such as most elements' outer s, or in no orbital, as between the atoms. Most metals' empty p shells aren't projected on, so their neighbours' counts and shares take in part of that weight.", "The d shell of Y is wide enough to take in part of the neighbours' states, so its weight in the filled states and at the Fermi level can be too high.", "These states are calculated without spin–orbit coupling, which would split Pt 5d."], "values": {"filled_shells": {"Y 4d": {"electrons_per_atom": 2.1, "centre_eV": -3.21, "lower_mark_eV": -6.8, "upper_mark_eV": -0.7}, "Pt 5d": {"electrons_per_atom": 8.9, "centre_eV": -3.81, "lower_mark_eV": -5.6, "upper_mark_eV": -2.3}, "Ga 4s": {"electrons_per_atom": 1.1, "centre_eV": -7.11, "lower_mark_eV": -10.1, "upper_mark_eV": -1.9}, "Ga 4p": {"electrons_per_atom": 2.1, "centre_eV": -4.13, "lower_mark_eV": -8.3, "upper_mark_eV": -0.9}}, "states_at_the_fermi_level_per_eV_per_atom": 0.24, "mean_states_per_eV_per_atom_in_ranges_from_the_fermi_level": {"−1.5 to 0 eV": 0.34, "−0.3 to 0 eV": 0.23, "0 to 0.3 eV": 0.23, "0 to 1.5 eV": 0.38}, "shares_at_the_fermi_level_percent": {"Ga 4p": 36, "Pt 5d": 22, "Y 4d": 19, "Ga 4s": 6, "the rest": 17}, "states_at_the_fermi_level_per_eV_per_atom_of_its_element": {"Y 4d": 0.32, "Pt 5d": 0.12, "Ga 4s": 0.033, "Ga 4p": 0.2}}, "structure": {"cell": {"a": 6.809, "c": 18.468}, "sites": [["Y", "6c", 0, 0, 0.161], ["Pt", "18f", 0.0086, 0.246, 0.5741], ["Ga", "18f", 0.0226, 0.4147, 0.3773]], "relaxed_in": "r²SCAN", "starting_structure": "a calculated one from the Alexandria database"}, "ground_state": {"method": "r²SCAN", "program": "our DFT code", "energy_above_hull_meV_per_atom": 80, "magnetic_order": "none"}, "notes_on_the_results": {"notes": ["Within 1.5 eV of the Fermi level the density of states, per eV and atom and averaged over about 0.1 eV, is highest (0.61) at +1.35 eV. Within 1.5 eV of the Fermi level it is lowest (0.18) at −0.40 eV."]}, "run_times": {"this_property": ["Our DFT code, r²SCAN single point with density of states (14 atoms, 7×7×7 k-mesh, 12×12×12 k-mesh for the density of states): 69 s on 16 vCPUs (Intel Xeon)."]}}